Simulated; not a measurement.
{"formula": "CaCu2S2", "space_group": "P-3m1", "property": "point defect", "of": {"defect": "Co on Cu's site"}, "method": {"name": "r²SCAN supercell at one k-point, searched from several starting structures in PBEsol, corrected for its size, and set against HSE06's band edges", "program": "VASP 6.6.1, with our DFT code for the band edges and the permittivity, and pydefect 0.10.1 for the correction", "known_error": "Twenty-nine levels of Ti to Cu, nearly all in tetrahedral semiconductors, were 0.2 eV from measured ones on average, but both in gaps of over 3.5 eV were 0.8 too high; formation energies were 0.5 eV off for Schottky and Frenkel pairs, nearly all in halides, and a like calculation of neutral oxygen vacancies was 0.8 eV off."}, "notes": ["Charges from +4 to −2 were calculated, in a supercell of 60 atoms whose images lie 10.1 Å apart. There, at one mean-value k-point, away from Γ, VASP relaxed 35 defect structures with PBEsol, and then, with r²SCAN, the best at each charge that the defect held. A relaxation stops, often at its first step in the second functional, once it is predicted to gain under 4 meV more in the first or 8 meV in the second, and that gain is counted. One that runs out of steps may have up to 50 meV left. The size correction (after Kumagai and Oba) uses a static permittivity of 12.3 to 13.0 by axis.", "The remaining notes are on the crystal's structure and ground state.", "r²SCAN puts Cu's and Ag's filled d levels too high, so such a compound's gap is typically 0.6 to 1.1 eV too narrow, and can close."], "caution": "Some of these results are doubtful; see the notes after them.", "structure": {"cell": {"a": 3.894, "c": 6.506}, "sites": [["Ca", "1a", 0, 0, 0], ["Cu", "2d", "1/3", "2/3", 0.3744], ["S", "2d", "1/3", "2/3", 0.7412]], "relaxed_in": "r²SCAN", "starting_structure": "a measured one from the Crystallography Open Database"}, "values": {"host_band_gap_eV": 2.42, "stable_charges": [1, 0], "further_charges_may_be_stable": true, "transition_levels": [{"charges": "+1/0", "above_valence_band_eV": 0.8, "below_conduction_band_eV": 1.62}], "formation_energy_with_fermi_level_at_valence_band_top_eV": {"+1": 0.06, "0": 0.86, "-1": 3.37, "-2": 6.32}, "formation_energy_with_fermi_level_in_mid_gap_eV": 0.86, "growth_for_these_energies": {"favours_the_defect": "most", "chemical_potentials_from_elements_at_0_K_eV": {"Co": -0.47, "Cu": 0.0}, "in_equilibrium_with": ["the phases into which the crystal would decompose, in its place", "elemental Cu", "solid Cu₃S₂ (structure by analogy)", "solid CuCo₂S₄ from the Materials Project"]}, "unpaired_electrons": {"+1": 3, "0": 2}, "capture_of_a_carrier": {"charge_before": 1, "captures": "electron", "zero_phonon_line_eV": 1.62, "relaxation_energy_eV": 0.21, "mean_phonon_energy_meV": 31, "huang_rhys_factor": 6.7, "classical_barrier_to_nonradiative_capture_eV": 2.35, "emission_peak_if_radiative_eV": 1.41, "emission_width_at_300_K_eV": 0.26}}, "ground_state": {"method": "r²SCAN", "program": "our DFT code", "energy_above_hull_meV_per_atom": 17, "magnetic_order": "none"}, "notes_on_the_results": {"notes": ["Aligned by the mean electrostatic potential, HSE06's valence-band top lies 0.69 eV below r²SCAN's, and its conduction-band bottom 0.10 eV above r²SCAN's, whose gap is 1.63 eV with the supercell's settings. Unless it is said below, a deep level stays put while those edges move, so its depth changes by that edge's shift.", "No negative state was found to be stable in the gap (though the crossing (0/−1) lies only 0.08 eV inside the conduction band).", "At a charge of +1, with three unpaired electrons and 80% of the atoms' spin on one Co, it has 4 S at 2.30 to 2.33 Å and 3 Cu at 2.85 Å, where Cu had 4 S at 2.37 Å and 3 Cu at 2.78 Å. At a charge of 0, with two unpaired electrons and 93% of the atoms' spin on one Co, it has 4 S at 2.37 Å and 3 Cu at 2.78 to 2.81 Å, where Cu had 4 S at 2.37 Å and 3 Cu at 2.78 Å.", "These energies put the crystal 17 meV per atom above its competing phases of other formulas, which is within the functional's error, so it is taken as level with them, which narrows the chemical potentials' range or fixes them.", "At a charge of +1 the defect can capture an electron from the conduction-band bottom, which frees 1.62 eV. The atoms then move, by 1.5 amu^½ Å in mass-weighted distance, and give 0.21 eV to phonons, so the emission peaks at 1.41 eV. Of that relaxation, 0.10 eV is the correction for the cell's size, mostly for the ions' polarisation beyond it. The motion and its forces are only those within the cell. By the forces that set off that motion, the phonons' mean energy is 31 meV, and so the Huang–Rhys factor is 6.7. That makes the band 0.19 eV wide at half its height in the cold, and 0.26 eV at 300 K. The two states' parabolas cross 2.4 eV up, which is the classical barrier to capture without light. Any error in HSE06's gap passes into these energies. Stiff modes rule the phonons' mean energy, so the Huang–Rhys factor is a lower bound. This isn't the light of a transition within Co's own d or f shells, which wasn't calculated. In our tests in GaN, this method's emission peaks were 0.15 to 0.9 eV too low.", "Where Co has a partly filled d or f shell, its levels are less sure, since r²SCAN misplaces such a shell. At a charge of +2 a state with two unpaired electrons lay lowest in PBEsol, but had some of its charge in a band. So the one that was kept, with no unpaired electrons, may be an excited state, and that charge more stable than it seems.", "With the Fermi level at the valence-band top, the formation energy is 2.67 eV at a charge of +4 and 1.15 eV at +2. By these runs those charges are never stable, and in a larger cell the defect may not keep them.", "Only the nearest neighbours are listed, so longer bonds may be left out. HSE06 often makes so wide a gap too narrow, by a few tenths of an eV or, in the widest, by over 2 eV, so levels may lie further from one edge or both than is given, and one just inside the true gap may be missed. The edges' error also passes into the formation energies of charged states, and of those with a shallow or localised carrier.", "The remaining notes are on the crystal's structure and ground state.", "Only estimates put some other structures of this formula higher, so one may still be lower. They rest partly on a stored DFT result in our DFT code's r²SCAN+rVV10, shifted by a fit to the scale of our DFT code's r²SCAN, and partly on a structure that a learned potential relaxed, and DFT didn't."]}, "run_times": {"this_property": ["Our DFT code, r²SCAN single point (5 atoms, 144 k-points): 5 s on 4 vCPUs (AMD EPYC).", "Our DFT code, HSE06 single point with band energies (5 atoms, 144 k-points, bands at 2 k-points): 21 s on 16 vCPUs (AMD EPYC).", "Our DFT code, r²SCAN single point with band energies (5 atoms, 243 k-points, bands at 4 k-points): 5 s on 4 vCPUs (AMD EPYC).", "Our DFT code, r²SCAN DFPT Γ-point phonons, permittivity and Born charges with their ground state (5 atoms, 196 k-points, further k-points of its own for the field's response): 46 s on 4 vCPUs (AMD EPYC).", "pydefect, finite-size charge corrections, 36 runs: 2 to 3 s each on 4 vCPUs, summing to 77 s.", "Its runs, timed or not, include those on the perfect crystal, and any on an element, but not those behind its hull of competing phases."]}}